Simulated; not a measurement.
{"formula": "SrNiGaGe2", "space_group": "I-4m2", "property": "electric field gradients and quadrupole couplings", "method": {"name": "r²SCAN", "program": "our DFT code", "known_error": "In our tests on 74 crystals, 83 quadrupole couplings of various elements lay typically 10% from the measured ones, and within 25% four times in five, though small ones can be far off."}, "notes": ["The gradients are for atoms at rest. Vzz is the tensor's principal value of largest size. A coupling is the size of eQVzz/h, for the isotope's tabulated quadrupole moment Q (Stone, IAEA, INDC(NDS)-0833, 2021).", "The gradient at Ni is less sure than the known error says. In our repeats of gradients over 0.3 × 10²¹ V/m² that passed our other checks, our DFT code's and VASP's sizes differed by over a quarter at 17 of 48 sites of Ni and 12 of 44 of Ir, against 4% of all others."], "caution": "Some of these results are doubtful; see the notes after them.", "values": {"sites": {"Sr": {"Vzz_1e21_V_per_m2": 0.31, "asymmetry": 0.0, "isotope": "87Sr", "quadrupole_coupling_size_MHz": 2.32, "highest_NQR_line_MHz": 0.387}, "Ni": {"Vzz_1e21_V_per_m2": 0.02}, "Ga": {"Vzz_1e21_V_per_m2": -3.51, "asymmetry": 0.0, "Vzz_axis": "along c", "isotope": "69Ga", "quadrupole_coupling_size_MHz": 14.5, "highest_NQR_line_MHz": 7.26}, "Ge": {"Vzz_1e21_V_per_m2": -8.27, "asymmetry": 0.78, "isotope": "73Ge", "quadrupole_coupling_size_MHz": 39.2, "highest_NQR_line_MHz": 6.2}}}, "structure": {"cell": {"a": 4.202, "c": 10.662}, "sites": [["Sr", "2a", 0, 0, 0], ["Ni", "2c", 0, 0.5, 0.25], ["Ga", "2d", 0, 0.5, 0.75], ["Ge", "4e", 0, 0, 0.3762]], "relaxed_in": "r²SCAN", "starting_structure": "a calculated one from the Alexandria database"}, "ground_state": {"method": "r²SCAN", "program": "our DFT code", "energy_above_hull_meV_per_atom": 95, "magnetic_order": "none"}, "notes_on_the_results": {"notes": ["By Löwdin's projections, Ga's p orbital along the axis of Vzz holds 0.76 electrons, and the two across it 0.71 each on average. These counts move charge from anions to cations, so they compare only between sites with like neighbours, and to about 0.03 electron. In our tests an imbalance of under 0.2 electron followed the gradient poorly.", "At Sr, Ni and Ge, a coarser mesh of k-points may change the gradient by up to a quarter, or by 0.04 × 10²¹ V/m² where it is small.", "At Ni the asymmetry comes out as 0.00, and 61Ni's coupling and highest NQR line as 0.06 and 0.03 MHz. Only Vzz is given as a value, and it shows only that the gradient is near zero, since in a metal so small a one may be mostly the k-mesh's noise."]}, "run_times": {"this_property": ["Our DFT code, r²SCAN single point with electric field gradients, 2 runs (5 atoms): 47 s (1,944 k-points) and 57 s (4,608 k-points) on 4 vCPUs.", "Our DFT code, r²SCAN single point (5 atoms, 972 k-points): 43 s on 4 vCPUs (Intel Xeon).", "Together these used 9.8 vCPU-minutes."]}}